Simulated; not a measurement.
{"formula": "CaAlTaO5", "space_group": "C2/c", "property": "surface energy and band edges", "of": {"face": "(1 1 0)", "termination": "O, with Ca at 0.17 Å beneath it as cut"}, "method": {"name": "r²SCAN on a slab, with HSE06 for the band edges that are marked so", "program": "dft", "known_error": "In our tests on ten faces, ionisation energies were on average 0.4 eV off in HSE06 and 0.8 in r²SCAN, and up to 1.1 and 1.7 too low (MgO), and seven faces' affinities 0.3 and 0.4 eV off on average, and up to 0.9 and 1.2; the surface energy is untested."}, "notes": ["The band edges are the crystal's own, and leave out the face's states in the gap.", "The cut breaks 10.0 Ca–O (2.43 to 2.45 Å) and 5.0 Al–O (1.75 Å) bonds per nm², for the two new faces together.", "The slab is bare and stoichiometric. A learned potential (PET-OMat) chose its cut and starting positions, from which r²SCAN relaxed it, with its middle held. A reconstruction may have been missed.", "The values leave out spin–orbit coupling.", "The remaining notes are on the crystal's structure and ground state.", "In a wide-gap oxide of Ti, V, Nb, Ta, Mo or W, the gap in r²SCAN is typically 0 to 15% below the measured edge of absorption, by our tests."], "caution": "Some of these results are doubtful; see the notes after them.", "values": {"surface_energy_J_per_m2": 1.14, "ionisation_energy_eV": 6.93, "electron_affinity_eV": 2.44, "ionisation_energy_hse06_eV": 7.74, "electron_affinity_hse06_eV": 2.16, "gap_at_face_eV": 4.08, "filled_surface_states_above_valence_top_eV": 0.41, "tensile_surface_stress_averaged_over_directions_N_per_m": -1.0, "outer_atoms_move_out_from_slab_middle_A": {"O": -0.06}}, "structure": {"cell": {"a": 6.719, "b": 8.939, "c": 7.368, "beta": 114.4}, "sites": [["Ca", "4e", 0, 0.3325, 0.25], ["Al", "4e", 0, 0.6835, 0.25], ["Ta", "4a", 0, 0, 0], ["O", "4e", 0, 0.0744, 0.25], ["O", "8f", 0.1037, 0.2038, 0.6128], ["O", "8f", 0.1913, 0.4419, 0.9127]], "relaxed_in": "r²SCAN", "starting_structure": "a calculated one from the Materials Project", "slab": {"atoms": 64, "thickness_A": 20.2, "surface_cell": {"a": 5.59, "b": 7.37, "gamma": 104.4}}}, "ground_state": {"method": "r²SCAN", "program": "dft", "energy_above_hull_meV_per_atom": 7, "magnetic_order": "none"}, "notes_on_the_results": {"notes": ["Relaxing forms new Al–O bonds of 1.83 Å in place of severed ones.", "It moves Al atoms by up to 1.1 Å, so the values are of a face that has rearranged, and may no longer end as it was cut."]}, "run_times": {"this_property": ["The learned potential PET-OMat, first guess at the structure, which DFT may not use (16 atoms): 9 s on 4 vCPUs (Intel Xeon).", "The learned potential PET-OMat, screening and relaxations of candidate slabs, 3 runs (at most 128 atoms): from 3.4 min (1 face) to 23 min (15 faces) on 16 vCPUs (AMD EPYC), summing to 32 min.", "r²SCAN relaxation in a fixed cell, 6 runs (cell with vacuum): from 23 s (64 atoms, 6 k-points, 5 steps) to 77 s (96 atoms, 6 k-points, 8 steps) on 16 vCPUs (AMD EPYC), summing to 4.4 min.", "r²SCAN single point, 9 runs (cell with vacuum): from 11 s (48 atoms, 6 k-points) to 47 s (96 atoms, 9 k-points) on 16 vCPUs (AMD EPYC), summing to 3.8 min.", "r²SCAN single point, 3 runs: from 5 s (16 atoms, 64 k-points) to 19 s (16 atoms, 60 k-points) on 4 vCPUs, summing to 37 s.", "r²SCAN single point with band energies, 3 runs (cell with vacuum): from 54 s (64 atoms, 12 k-points, bands at 29 k-points) to 2.3 min (96 atoms, 9 k-points, bands at 16 k-points) on 16 vCPUs (AMD EPYC), summing to 4.6 min.", "r²SCAN single point with band energies, 2 runs (16 atoms, bands at 1 k-point): 8 s (45 k-points) and 9 s (30 k-points) on 4 vCPUs (AMD EPYC).", "HSE06 single point with band energies (16 atoms, 30 k-points, bands at 2 k-points): 17 s on 16 vCPUs (Intel Xeon).", "HSE06 single point, 3 runs (cell with vacuum): from 7.0 min (48 atoms, 6 k-points) to 94 min (64 atoms, 6 k-points) on 16 vCPUs (AMD EPYC), summing to 2.8 h.", "Together these used 56 vCPU-hours.", "These runs were for 3 cuts of its faces together."]}}